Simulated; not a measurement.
{"reaction": "GaMe2(acac) → GaMe2 + acac", "what": "Loss of acac from (acetylacetonato)dimethylgallium as a radical, in the gas", "ligands": {"Me": "methyl", "acac": "acetylacetonato"}, "about": "Each species is calculated as one uncharged molecule in vacuum, in its lowest form found, whatever its form in a real solid, liquid or vapour. Molecules are chosen to fill series, and some have never been made.", "series": ["Loss of acac from MMe2(acac) as a radical, in the gas", "Loss of X from GaMe2X as a radical, in the gas", "Loss of acac from Ga(acac)Z2 as a radical, in the gas"], "method": {"program": "The DFT code, in Gaussian basis sets, with all electrons and scalar relativity (X2C).", "structures": "Shapes, conformers and spins were searched with the learned potential OrbMol-v2. The lowest few of each spin were then relaxed in PBE0-D3(BJ), which also gave the harmonic vibrations. That used x2c-TZVPPall on C and H, and the energies' basis on other atoms.", "energies": "Single points on those structures, each with a search for lower electronic states, in x2c-TZVPPall (quadruple zeta from K on) with added diffuse functions, and with no counterpoise correction. Open shells are unrestricted, and so is a singlet where that lowers it. Each species has the spin that is lowest in ωB97M-V, which is the main method. ωB97M(2) is a double hybrid.", "CCSD(T)": "On restricted Hartree–Fock orbitals, in x2c-TZVPPall, plus MP2's change on going to x2c-QZVPPall with added diffuse functions. Hf to Hg instead have cc-pwCVTZ-PP and cc-pwCVQZ-PP, with core potentials. The valence is correlated, with any shells just under it, and the rest is frozen. It isn't extrapolated to a complete basis.", "thermal_terms": "An ideal gas at 1 bar, of rigid rotors with PBE0-D3(BJ)'s unscaled harmonic vibrations. The entropy of modes under about 100 cm⁻¹ is damped by Grimme's formula. Only one conformer counts, so entropies and free energies of floppy molecules are rough. All the methods share these terms, and the spin–orbit shift.", "charges_and_bond_orders": "Intrinsic charges and spin populations come from the DFT code's own form of intrinsic atomic orbitals, and bond orders are Wiberg–Mayer indices in similar orbitals.", "spin_orbit_coupling": "Only degenerate radicals' first-order lowering is counted, from their PBE0 orbitals, or for a free atom from the DFT code's built-in PBE atom."}, "check_against_measurements": "This reaction counts as unchecked, as the check had too few cases like it. On 36 measured main-group bond enthalpies (nearly all to H, halogens or alkyls, and none of them to Ga or In), ωB97M-V is off by a mean of 10 kJ/mol (3.1%), and passes the marks that were set beforehand.", "check_of_the_search": "Of 139 random reactions that were searched again, with 2.5 times the effort and other random starts, 0 of 263 species and 2 of 32 saddles came out over 4 kJ/mol lower. The largest fall in a barrier was 41 kJ/mol (13%). The reaction enthalpies moved by a mean of 0.1 kJ/mol (0.04%). That leaves out 1 whose repeat hadn't ended.", "products_less_reactants": {"enthalpy_at_298_K_kJ_per_mol": {"ωB97M-V": 453.1, "PBE0-D3(BJ)": 444.2, "r²SCAN-D4": 446.9, "ωB97M(2)": 463.1, "CCSD(T)": 461.1}, "agreement": "The 5 values agree on its sign. They span 19 kJ/mol, or 4% of ωB97M-V's.", "its_parts_kJ_per_mol": {"ωB97M-V electronic energy": 467.0, "spin–orbit shift": 0.0, "PBE0-D3(BJ) zero-point energy": -16.4, "heating to 298 K": 2.5}, "PBE0-D3(BJ)_entropy_at_298_K_J_per_mol_K": 211, "ωB97M-V_Gibbs_energy_at_1_bar_kJ_per_mol": {"298 K": 390, "500 K": 347, "700 K": 304}, "D3(BJ)_dispersion's_part_of_PBE0's_value_kJ_per_mol": 11.7}, "the_broken_bond_in_PBE0-D3(BJ)": {"ligand": "acac", "binds": "by 2 of its 2 possible donor atoms", "distances_Å": {"Ga–O": [1.956, 1.956]}, "sum_of_those_bonds'_orders": 0.96, "ligand's_intrinsic_charge_e": -0.38, "ligand's_Bader_charge_e": -0.71, "electronic_energy_to_part_the_unrelaxed_fragments_kJ_per_mol": 522, "their_relaxation_afterwards_kJ_per_mol": {"the rest": -6, "the ligand": -59}}, "ceilings_on_the_rate": {"method": "A rough ceiling, as no path was searched: the equilibrium constant, times the rate at which the two products would rejoin if every collision of hard spheres 5 Å across did so, and at most kT/h. A barrier to rejoining, a change of spin or the need to line up makes the real rate lower, perhaps by powers of ten. It's the forward rate alone, in the high-pressure limit, so a small molecule at a reactor's pressure can be far slower, and a surface far faster. The rates aren't checked against measurements, and an error of 10 kJ/mol changes one 8-fold at 300 °C. The methods share their entropies, whose error can be tenfold too, and isn't in the spread.", "200 °C": {"log10_of_the_rate_per_s": {"ωB97M-V": -29.2, "PBE0-D3(BJ)": -28.2, "r²SCAN-D4": -28.5, "ωB97M(2)": -30.3, "CCSD(T)": -30.1}, "spread_across_methods_in_powers_of_ten": 2.1, "in_ωB97M-V": {"set_by": "the products' parting", "ΔH_kJ_per_mol": 452, "log10_of_the_prefactor_of_exp(−ΔH/RT)_per_s": 20.7}}, "300 °C": {"log10_of_the_rate_per_s": {"ωB97M-V": -20.5, "PBE0-D3(BJ)": -19.7, "r²SCAN-D4": -19.9, "ωB97M(2)": -21.4, "CCSD(T)": -21.2}, "spread_across_methods_in_powers_of_ten": 1.7, "in_ωB97M-V": {"set_by": "the products' parting", "ΔH_kJ_per_mol": 451, "log10_of_the_prefactor_of_exp(−ΔH/RT)_per_s": 20.7}}, "400 °C": {"log10_of_the_rate_per_s": {"ωB97M-V": -14.4, "PBE0-D3(BJ)": -13.7, "r²SCAN-D4": -13.9, "ωB97M(2)": -15.1, "CCSD(T)": -15.0}, "spread_across_methods_in_powers_of_ten": 1.5, "in_ωB97M-V": {"set_by": "the products' parting", "ΔH_kJ_per_mol": 450, "log10_of_the_prefactor_of_exp(−ΔH/RT)_per_s": 20.6}}}, "species": [{"species": "GaMe2(acac)", "name": "(acetylacetonato)dimethylgallium", "formula": "C7H13GaO2", "spin": "singlet", "starts_relaxed": {"by the learned potential": 24, "by DFT, until clearly higher": 1}, "in_PBE0-D3(BJ)": {"bonds_to_the_centre": [{"ligand": "Me", "count": 2, "distances_Å": {"Ga–C": 1.951}, "bond_order": 0.86, "relaxed_force_constant_N_per_m": 240, "ligand's_intrinsic_charge_e": -0.32}, {"ligand": "acac", "count": 1, "binds": "by 2 of its 2 possible donor atoms", "distances_Å": {"Ga–O": [1.956, 1.956]}, "sum_of_those_bonds'_orders": 0.96, "ligand's_intrinsic_charge_e": -0.38}], "angles_degrees": {"C–Ga–C": [130], "C–Ga–O": [107], "O–Ga–O": [93]}, "centre's_charge_e": {"intrinsic": 1.02, "Bader": 1.56}, "dipole_moment_D": 2.93, "highest_filled_level_eV": -6.69, "orbital_gap_eV": 5.17, "zero_point_energy_kJ_per_mol": 485.1, "entropy_at_298_K_J_per_mol_K": 485, "strongest_harmonic_infrared_bands_[cm⁻¹,km/mol]": [[769, 74], [1446, 230], [1505, 143], [1580, 484], [1660, 606]], "atoms_Å": "Ga 0.000 0.000 0.000; C 1.127 -1.591 -0.078; H 2.184 -1.320 -0.052; H 0.948 -2.151 -0.997; H 0.923 -2.248 0.769; C -0.111 1.533 -1.203; H -0.869 2.238 -0.856; H -0.377 1.218 -2.214; H 0.844 2.058 -1.256; C -0.408 1.375 3.984; C -0.771 0.738 2.680; O 0.153 0.718 1.813; C -2.057 0.219 2.506; C -2.514 -0.421 1.351; C -3.914 -0.950 1.309; O -1.835 -0.609 0.297; H 0.431 0.831 4.423; H -0.065 2.395 3.800; H -1.237 1.390 4.688; H -2.747 0.308 3.332; H -4.460 -0.758 2.230; H -3.882 -2.025 1.120; H -4.441 -0.494 0.469"}}, {"species": "GaMe2", "name": "dimethylgallium", "formula": "C2H6Ga", "spin": "doublet", "⟨S²⟩_in_ωB97M-V": 0.752, "starts_relaxed": {"by the learned potential": 16, "by DFT, until clearly higher": 1}, "in_PBE0-D3(BJ)": {"bonds_to_the_centre": [{"ligand": "Me", "count": 2, "distances_Å": {"Ga–C": 1.987}, "bond_order": 0.91, "relaxed_force_constant_N_per_m": 194, "ligand's_intrinsic_charge_e": -0.29}], "angles_degrees": {"C–Ga–C": [119]}, "centre's_charge_e": {"intrinsic": 0.59, "Bader": 0.81}, "centre's_intrinsic_spin_population": 0.76, "dipole_moment_D": 0.6, "highest_filled_level_eV": -4.92, "orbital_gap_eV": 3.0, "zero_point_energy_kJ_per_mol": 183.1, "entropy_at_298_K_J_per_mol_K": 323, "strongest_harmonic_infrared_bands_[cm⁻¹,km/mol]": [[501, 15], [542, 47], [774, 46], [3034, 21], [3117, 23]], "atoms_Å": "Ga 0.000 0.000 0.000; C -1.288 1.513 0.033; H -2.284 1.221 0.361; H -0.901 2.288 0.702; H -1.352 1.936 -0.973; C 1.880 0.365 -0.533; H 2.501 -0.528 -0.547; H 2.306 1.087 0.170; H 1.880 0.819 -1.527"}}, {"species": "acac", "name": "the neutral radical of the acetylacetonato ligand", "formula": "C5H7O2", "smiles": "CC(=O)C=C(C)[O]", "spin": "doublet", "⟨S²⟩_in_ωB97M-V": 0.77}], "run_times": ["search over shapes, conformers and spins, with the learned potential OrbMol-v2, 3 runs (9 to 23 atoms): 27 to 94 s each on 4 vCPUs (AMD EPYC).", "PBE0-D3(BJ) relaxations and vibrations, in the DFT code (23 atoms): 292 s on 8 vCPUs (AMD EPYC).", "single points in four functionals, with PBE0's charges and bond orders, in the DFT code (23 atoms): 191 s on 8 vCPUs (AMD EPYC).", "PBE0-D3(BJ) relaxations and vibrations, in the DFT code, 2 runs (9 to 14 atoms): 62 to 87 s each on 4 vCPUs (AMD EPYC).", "single points in four functionals, with PBE0's charges and bond orders, in the DFT code, 2 runs (9 to 14 atoms): 60 to 61 s each on 4 vCPUs (AMD EPYC).", "CCSD(T) in a triple-zeta basis, and MP2 in a quadruple-zeta one, in the DFT code (23 atoms): 28 s on one H200.", "CCSD(T) in a triple-zeta basis, and MP2 in a quadruple-zeta one, in the DFT code (9 atoms): 42 s on 8 vCPUs (AMD EPYC).", "CCSD(T) in a triple-zeta basis, and MP2 in a quadruple-zeta one, in the DFT code (14 atoms): 330 s on 16 vCPUs (AMD EPYC).", "PBE0-D3(BJ) single points of the two unrelaxed fragments, in the DFT code (14 atoms): 15 s on 8 vCPUs (AMD EPYC)."]}